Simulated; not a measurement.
{"material": "Y3TlC", "space_group": "Pm-3m (221)", "method": "Plane-wave PAW DFT in our DFT code, on a perfect, fully ordered crystal, which may really be disordered, or stable only at another pressure or temperature. The main method, r²SCAN, relaxed it at 0 K within its space group, and searched its primitive cell for a lower electronic or magnetic state. Its Fermi surface is in r²SCAN, PBEsol, LAK (the meta-GGA of Lebeda, Aschebrock and Kümmel), HSE06 and r²SCAN with spin–orbit coupling, all from that structure and any moments, with no further search. Spin–orbit coupling is left out unless it's named. The interpolated bands were cut into sheets at a row of energies, for a thermal mean at 295 K, and Chambers's formula was summed over the electrons' semiclassical orbits on them, without magnetic breakdown. Except in any section on phonons, the scattering isn't calculated. Every state is assumed to have either the same mean free path λ or the same relaxation time, whose size then cancels from the weak-field Hall coefficient. The Hall tensors for assumed scattering in r²SCAN, PBEsol, LAK, HSE06 and r²SCAN with spin–orbit coupling, at 295 K, and any bands' parts of them, come instead from further runs, in which our own code summed the weak-field limit of Chambers's formula over the sheets' triangles, with no orbits. Those sheets were cut at the usual accuracy.", "definitions": "The Hall tensor R is that of E = (R B) × J, and is negative for electrons. Its mean is a third of its trace. The Hall density is 1/|eR|, from that mean, and counts the carriers only for a single round pocket. ρλ is the resistivity times an equal path, and its mean is that of the mean conductivity. The Hall mobility is the size of the mean R over the mean resistivity, so in an anisotropic metal it mixes directions. It's left out where the anisotropy is extreme, or puts it above the mobility for every choice of axes. The ballistic conductance is per area of the named plane. x lies along a, y in the plane of a and b, and z at right angles to both.", "tests": "Our tests, as shares of a Hall tensor's largest component (or of 0.5e-10 m³/C, if that is more), for assumed scattering: in the main method, finer meshes and sheets moved about 4,000 metals' tensors at 0 K by a median 0.3%, about one in 100 by over 10%, and the worst by 56%. Our own sum over the triangles stands in for the orbits where the usual sheets failed, where ρλ differs over tenfold between directions, or where the tensors at 0 and 295 K lie very far apart. In PBEsol, VASP with BoltzTraP2 repeated 131 cells of up to 8 atoms within a median 2.5% for equal paths and 5% for equal times, though a tenth were over about 20% off, and the worst 73%. The finer settings moved the mean transverse magnetoresistance at 100 T nm by a median 0.3% of itself and up to 20%, where it's over 0.001%. HSE06's k-mesh is twice as coarse as the others', and neither it nor the phonons' meshes were tested.", "lab_check": "Our Hall coefficients missed their lab check, which was fixed beforehand for equal paths. In 15 nonmagnetic compounds at room temperature, two of them silicides and none an aluminide, the main method's differed from the measured ones by a median 59%, with one sign wrong, and 5 of 14 elements' signs were wrong too. For equal times the compounds' differed by 57%, with no sign wrong. With the phonons' own scattering they differed by 39%, with no sign wrong, in the 14 that gave a value. Most of the measurements are of films or were read off figures, and three doubtful ones were left out. Other studies of three of our worst misses, which we looked for only afterwards, differ from those used by up to tenfold and lie nearer to ours, so these figures may overstate our errors up to twofold.", "series": ["Crystals in Pm-3m with 1 C, 1 Tl and 3 X in the primitive cell: Hall coefficients", "Crystals in Pm-3m with 1 C, 3 Y and 1 X in the primitive cell: Hall coefficients"], "doubts": ["Some of these results are doubtful; see the notes after them."], "with_the_phonons'_scattering": "Its phonons weren't calculated, so its stability is unchecked too.", "Hall_coefficient_at_295_K_for_assumed_scattering_1e-10_m3_C": {"r²SCAN": {"equal_mean_free_paths": -254.0, "equal_relaxation_times": -327.0}, "PBEsol": {"equal_mean_free_paths": -140.0, "equal_relaxation_times": -467.0}, "LAK": {"equal_mean_free_paths": -219.0, "equal_relaxation_times": -229.0}, "HSE06": {"equal_mean_free_paths": -270.0, "equal_relaxation_times": -231.0}, "r²SCAN with spin–orbit coupling": {"equal_mean_free_paths": -174.0, "equal_relaxation_times": -284.0}}, "its_mean_for_equal_paths": {"sign": "All 5 methods with a value have it negative, though they share that assumption.", "range_across_methods_1e-10_m3_C": 130.0, "as_percent_of_their_mean_size": 61.0}, "from_that_mean": {"r²SCAN": {"sign": "as of electrons", "Hall_density_1e22_per_cm3": 0.0245, "Hall_density_per_atom": 0.00581, "Hall_mobility_for_each_nm_of_path_cm2_V_s": 6.78}, "PBEsol": {"sign": "as of electrons", "Hall_density_1e22_per_cm3": 0.0445, "Hall_density_per_atom": 0.0105, "Hall_mobility_for_each_nm_of_path_cm2_V_s": 3.84}, "LAK": {"sign": "as of electrons", "Hall_density_1e22_per_cm3": 0.0285, "Hall_density_per_atom": 0.00674, "Hall_mobility_for_each_nm_of_path_cm2_V_s": 7.14}, "HSE06": {"sign": "as of electrons", "Hall_density_1e22_per_cm3": 0.0231, "Hall_density_per_atom": 0.00547, "Hall_mobility_for_each_nm_of_path_cm2_V_s": 7.99}, "r²SCAN with spin–orbit coupling": {"sign": "as of electrons", "Hall_density_1e22_per_cm3": 0.0359, "Hall_density_per_atom": 0.00849, "Hall_mobility_for_each_nm_of_path_cm2_V_s": 3.14}}, "by_band_in_r²SCAN_for_equal_paths": {"about": "The bands near the Fermi level, upwards in energy, but for those with next to no part. Two that a screw axis sticks together on a face of the zone count as one.", "bands": [{"percent_of_the_conductivity": 0.0, "part_of_the_mean_Hall_coefficient_1e-10_m3_C": 0.114}, {"percent_of_the_conductivity": 0.4, "part_of_the_mean_Hall_coefficient_1e-10_m3_C": 7.37}, {"percent_of_the_conductivity": 41.6, "part_of_the_mean_Hall_coefficient_1e-10_m3_C": 198.0}, {"percent_of_the_conductivity": 56.7, "part_of_the_mean_Hall_coefficient_1e-10_m3_C": -452.0}, {"percent_of_the_conductivity": 1.2, "part_of_the_mean_Hall_coefficient_1e-10_m3_C": -7.37}]}, "magnetoresistance": {"about": "The rise of the resistivity in a field, in % and to no finer than 0.001, for equal paths. It depends only on the field times the path. A mean is over fields and currents along x, y and z. These values have no lab check.", "transverse_mean": {"r²SCAN": {"100 T nm": 8.5, "1000 T nm": 260.0}, "PBEsol": {"100 T nm": 8.2, "1000 T nm": 200.0}, "LAK": {"100 T nm": 7.9, "1000 T nm": 250.0}, "HSE06": {"100 T nm": 8.2, "1000 T nm": 280.0}, "r²SCAN with spin–orbit coupling": {"100 T nm": 7.9, "1000 T nm": 250.0}}, "longitudinal_mean": {"r²SCAN": {"100 T nm": 1.9, "1000 T nm": 12.0}, "PBEsol": {"100 T nm": 1.0, "1000 T nm": 5.8}, "LAK": {"100 T nm": 1.8, "1000 T nm": 14.0}, "HSE06": {"100 T nm": 1.9, "1000 T nm": 14.0}, "r²SCAN with spin–orbit coupling": {"100 T nm": 2.8, "1000 T nm": 17.0}}}, "Fermi_surface": {"r²SCAN": {"rho_lambda_1e-16_ohm_m2": 375.0, "mean_speed_1e5_m_s": 2.65, "ballistic_conductance_1e15_S_m2": {"(001)": 0.0213, "(110)": 0.0192, "(111)": 0.0196}}, "PBEsol": {"rho_lambda_1e-16_ohm_m2": 365.0, "mean_speed_1e5_m_s": 1.94, "ballistic_conductance_1e15_S_m2": {"(001)": 0.0218, "(110)": 0.02, "(111)": 0.02}}, "LAK": {"rho_lambda_1e-16_ohm_m2": 307.0, "mean_speed_1e5_m_s": 2.96, "ballistic_conductance_1e15_S_m2": {"(001)": 0.0259, "(110)": 0.0234, "(111)": 0.024}}, "HSE06": {"rho_lambda_1e-16_ohm_m2": 338.0, "mean_speed_1e5_m_s": 3.36, "ballistic_conductance_1e15_S_m2": {"(001)": 0.0235, "(110)": 0.0213, "(111)": 0.0218}}, "r²SCAN with spin–orbit coupling": {"rho_lambda_1e-16_ohm_m2": 554.0, "mean_speed_1e5_m_s": 2.13, "ballistic_conductance_1e15_S_m2": {"(001)": 0.014, "(110)": 0.0132, "(111)": 0.0134}}}, "at_0_K": {"Hall_coefficient_1e-10_m3_C": {"r²SCAN": {"equal_mean_free_paths": -535.0, "equal_relaxation_times": -626.0}, "PBEsol": {"equal_mean_free_paths": -815.0, "equal_relaxation_times": -2210.0}, "LAK": {"equal_mean_free_paths": -386.0, "equal_relaxation_times": -362.0}, "HSE06": {"equal_mean_free_paths": -433.0, "equal_relaxation_times": -347.0}, "r²SCAN with spin–orbit coupling": {"equal_mean_free_paths": -1540.0, "equal_relaxation_times": -1330.0}}, "largest_change_of_a_component_with_finer_meshes_and_sheets_in_r²SCAN": {"equal_mean_free_paths": {"1e-10_m3_C": 1.2, "percent_of_the_largest_component": 0.2}, "equal_relaxation_times": {"1e-10_m3_C": 2.1, "percent_of_the_largest_component": 0.3}}}, "copper_calculated_likewise": {"Hall_coefficient_at_295_K_1e-10_m3_C": {"with_the_phonons'_scattering": {"r²SCAN": -0.399, "PBEsol": -0.389, "RPBE": -0.477}, "equal_mean_free_paths": {"r²SCAN": -0.357, "PBEsol": -0.358, "LAK": -0.35, "HSE06": -0.375}, "equal_relaxation_times": {"r²SCAN": -0.452, "PBEsol": -0.453, "LAK": -0.444, "HSE06": -0.472}}, "transverse_magnetoresistance_at_100_T_nm_percent": {"r²SCAN": 0.027, "PBEsol": 0.027, "LAK": 0.027, "HSE06": 0.028}}, "structure_in_r²SCAN": {"conventional_cell": {"lengths_A": [4.9102, 4.9102, 4.9102], "angles_deg": [90.0, 90.0, 90.0]}, "primitive_vectors_A": [[4.9102, 0.0, 0.0], [0.0, 4.9102, 0.0], [0.0, 0.0, 4.9102]], "fractional_sites": [["Y", 0.0, 0.5, 0.5], ["Y", 0.5, 0.0, 0.5], ["Y", 0.5, 0.5, 0.0], ["Tl", 0.0, 0.0, 0.0], ["C", 0.5, 0.5, 0.5]]}, "notes_on_the_results": {"doubts": ["In r²SCAN, PBEsol, LAK, HSE06 and r²SCAN with spin–orbit coupling its Fermi surface is small, so a slight shift of its bands or slight doping could change these values greatly.", "In r²SCAN with spin–orbit coupling the Hall tensor's terms change sharply with energy, which our row of energies may not resolve, so at 295 K it may be 10% off or more."]}, "run_times": ["r²SCAN relaxation of the crystal, with a search for lower electronic states, in our DFT code (5 atoms): 28 s on 32 vCPUs (Intel Xeon).", "r²SCAN Fermi sheets at 295 K, with their orbits in a magnetic field, in our DFT code (5 atoms): 31 s on 16 vCPUs (AMD EPYC).", "r²SCAN Fermi sheets at 0 K, with their orbits in a magnetic field, in our DFT code, 2 runs (5 atoms): 8 to 12 s each on 16 vCPUs (AMD EPYC, Intel Xeon).", "PBEsol Fermi sheets at 295 K, with their orbits in a magnetic field, in our DFT code (5 atoms): 23 s on 16 vCPUs (AMD EPYC).", "PBEsol Fermi sheets at 0 K, with their orbits in a magnetic field, in our DFT code (5 atoms): 12 s on 16 vCPUs (Intel Xeon).", "LAK Fermi sheets at 295 K, with their orbits in a magnetic field, in our DFT code (5 atoms): 28 s on 16 vCPUs (AMD EPYC).", "LAK Fermi sheets at 0 K, with their orbits in a magnetic field, in our DFT code (5 atoms): 16 s on 16 vCPUs (Intel Xeon).", "HSE06 Fermi sheets at 295 K, with their orbits in a magnetic field, in our DFT code (5 atoms): 28 s on 16 vCPUs (AMD EPYC).", "HSE06 Fermi sheets at 0 K, with their orbits in a magnetic field, in our DFT code (5 atoms): 21 s on 16 vCPUs (AMD EPYC).", "r²SCAN with spin–orbit coupling Fermi sheets at 295 K, with their orbits in a magnetic field, in our DFT code (5 atoms): 52 s on 16 vCPUs (AMD EPYC 9755).", "r²SCAN with spin–orbit coupling Fermi sheets at 0 K, with their orbits in a magnetic field, in our DFT code (5 atoms): 10 s on 16 vCPUs (AMD EPYC).", "r²SCAN Fermi sheets at 295 K, for the sum over their triangles, in our DFT code (5 atoms): 83 s on 16 vCPUs (Intel Xeon).", "PBEsol Fermi sheets at 295 K, for the sum over their triangles, in our DFT code (5 atoms): 14 s on 16 vCPUs (AMD EPYC).", "LAK Fermi sheets at 295 K, for the sum over their triangles, in our DFT code (5 atoms): 34 s on 16 vCPUs (Intel Xeon).", "HSE06 Fermi sheets at 295 K, for the sum over their triangles, in our DFT code (5 atoms): 43 s on 16 vCPUs (Intel Xeon).", "r²SCAN with spin–orbit coupling Fermi sheets at 295 K, for the sum over their triangles, in our DFT code (5 atoms): 64 s on 16 vCPUs (Intel Xeon)."]}